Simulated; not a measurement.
{"film": "NiSi", "face": "NiSi(111)", "precursor": "Ni(CH2CHCH2)2", "co_reactants": ["SiH3N(CH3)2"], "about": "A calculated cycle of thermal atomic layer deposition (ALD), in growth on one face of the film itself, so it says nothing of nucleation on another material. Its values are calculated, and use a measurement only where they say so. The precursor and the process may never have been tried, and volatility wasn't calculated. * marks an adsorbed species, (g) a gas and (s) a solid. Formulas show which atoms are joined, and no multiple bonds.", "caveat": "In rev-vdW-DF2's tests of this slab with Cl, CO and an adatom, a finer k-mesh than the energies' moved an energy of adsorption by up to 0.01 eV (0.8%), a wider cell (where the site was the same) by 0.009 eV (0.7%), and more held layers by 0.03 eV (2.3%), where the percentages are of those energies' mean size.", "series": ["Thermal ALD on NiSi(111) with SiH3N(CH3)2, in which the metal's precursor changes", "Thermal ALD on NiSi(111) from Ni(CH2CHCH2)2, in which the co-reactant changes", "Thermal ALD from Ni(CH2CHCH2)2 and SiH3N(CH3)2, in which the film or its face changes"], "conditions": "Ni(CH2CHCH2)2 at 10 Pa for 2 s, then SiH3N(CH3)2 at 100 Pa for 10 s, each followed by 5 s in vacuum.", "method": {"slab": "The slab was cut from the crystal at rev-vdW-DF2's lattice (a = 5.156, b = 3.364, c = 5.600 Å), and is 8.2 Å thick, with its lowest 57% of atoms held and Ni and Si outermost. In rev-vdW-DF2 it had the lowest surface energy, by only 1 to 3%, of 39 endings of 9 low-index faces that aren't polar, each in its smallest cell, at chemical potentials midway between those of the film's equilibria with its two neighbouring solids.", "dft": "Plane-wave PAW DFT in our DFT code. Each adsorbed fragment and each step was calculated alone on a slab about 11 to 14 Å wide. Learned potentials proposed poses and paths, and rev-vdW-DF2 gave the structures and the adsorbates' harmonic vibrations. r²SCAN+rVV10, optB88-vdW and RPBE are single points on those. optB88-vdW is close kin to rev-vdW-DF2, so their agreement shows little. RPBE has no dispersion, and can leave a molecule unbound on those structures, which acts as a false barrier to its landing, so its kinetics means little for bulky precursors.", "network": "The steps were listed by rule: the loss of each ligand, the scissions of small fragments, chosen transfers of H and of ligands, and the ways to volatile products. A step outside that list may be faster. A metal complex or silane that any of our cycles doses is taken only in the pose in which it lands, even where a step makes it on the face. Some have a form that is lower by 0.2 to about 2 eV, so such a step can be far too slow. A larger ligand breaks down only by the one or two routes that a rough search with the learned potential PET-MAD found easiest, and takes H in one order. That choice matters: for one Ru precursor, adding other cycles' carbon fragments cut the growth 7 to 600 times, and the precursor's own deposition thousands of times.", "rates": "Harmonic transition-state theory, on the adsorbates' own modes less a saddle's lowest, with those under 50 cm⁻¹ raised to that, and ideal gases with their full entropy. There's no tunnelling, and equivalent paths count once. Diffusion and a molecule's landing in its adsorbed state are assumed to have no barrier. An atom joins or leaves a solid, with no barrier, as a bare adatom. On a flat face a lone one usually lies well above the solid, so the last ligand may leave more easily at a real step or island. A metal atom can also do so with one of the face's O, as at a kink, and in a further run with one halogen. Either can give etching, which may or may not be real. Where DFT's layers of a compound film's own elements, or of Al or Zn, gather into islands, atoms also pass straight between those and the solids, which can speed etching as well as growth, though a step's values are a lone adatom's. Other atoms first have to leave theirs.", "simulation": "Our own mean-field rate equations, with 15 sites a nm² and nothing fitted to measurements, ran from the clean face for up to 100 cycles. Residues can go on building up for thousands, so even a growth that isn't marked as still changing may later fall, or stop. By-products never return, one with a metal, Si or B but no C or H leaves no faster than its vapour pressure in that functional allows (where it isn't also a reactant, and the calculated solids and 100 Pa of O2 can make it up; RPBE's is often many powers of ten above the others', and can give false etching), and the face keeps its structure. In a cycle, residues stay on top and block the face, and a solid that their chemical potentials favour is only noted. The precursor was also run by itself, on the steps that all its cycles on this face share, and once more with its metal's carbides, nitrides, oxides and phosphides free to grow and one atomic layer of the film within reach. Any carbon of its own can also become graphite, with no barrier, in a third such run, and in no other. In those three its own O, and its N except on a nitride, are crowded as its other fragments are. No other solid has a surface of its own, so the model can miss the growth of an oxide that ends a real window. The cycles ended sooner only where they repeated exactly, or were very slow to integrate. Any others are marked as still changing if their deposit varied by over 5% plus 0.005 atoms a nm² in the last 30, unless they swing. A swing's mean can depend on the time steps. The metal and each calculated compound of the film's two elements can grow, with no barrier to nucleation or to mixing, though a bare metal atom reaches a compound only through its pure solid, and one atomic layer of the earlier film can react in each cycle, or in the whole of a reactant's run by itself. Many windows rest on that depth. Si or B that nothing takes up stays adsorbed, so its dose limits itself by assumption. Bare foreign adatoms that are under 1e-20 a site name no solid, unless the face also holds islands of them, or bare carbon chains.", "crowding": "A fragment's binding weakens as in DFT's layers of it, or of one with the same two or more atoms other than H, and steeply beyond the densest, which a small cell can make too sharp for a large ligand. Any other, and NH3, is raised by the layer's spreading pressure times its van der Waals footprint, and if it's volatile by at most its binding. Any attraction in DFT's layers is left out, unless single atoms gather into islands. A gas with a calculated vapour pressure counts as volatile above 1e-4 Pa, a sharp switch that can itself start or stop the growth. Only this cycle's own layers lend their curves, so another cycle on this face may crowd the same fragment differently. A molecule that may lie on top of the layer takes almost no room, so one that evaporates slowly can pile up past a layer. A metal complex's saddle is raised as its reactants are, and any other by the mean of its two sides. There are no hydrogen bonds between unlike species, so NH3 and H2O are hindered too much. In 5678 of our rev-vdW-DF2 calculations of a fragment or a saddle in a layer of another, made after this rule was chosen, the mean rise was 0.52 eV, and 0.80 eV by this rule, whose mean error was 0.50 eV (77% of the rises' mean size). 40% of those layers were of O, CO, Cl or F, and 75% on pure metals. A full layer can jam, since a step's products need their whole size in it, which can give a false lack of growth. Growth can be very sensitive to those sizes: making one residue 7% smaller cut one cycle's a hundredfold, and giving fragments that differ only in H their own sizes, in place of one, moved some onsets by over 200 K, in several functionals alike. The model also assumes that H crowds only H, that bare metal atoms crowd only each other, that a co-reactant's own O, N, halogen, Si, B, Al or Zn species crowd only each other (but for O beside a halide or oxide precursor), and that all the rest crowd each other. In DFT's layers those groups do crowd each other. The assumption stands in for a real layer's defects and for reactions on top of it, so the groups' amounts can add up to more than a real face holds. One further run has a single group. Where a layer was calculated in two cells, and its lone fragment binds more strongly in the wider one than in the narrower, that gain is left out, as is any smaller repulsion."}, "checks_against_measurements": ["This model missed our pass mark against published processes (70% of each outcome right, and temperatures within 50 K, better than guessing their median and 75% in order). So did an earlier version, whose cases guided its changes. It ran at its own doses, on flat faces, and is fitted to no case, but wasn't built blind to any. Growth counted, self-limited or not, at any temperature that the paper tried, unless one foreign solid stayed favoured. The figures are rev-vdW-DF2's. Its new cases are too few for a pass. Of 6 processes that grew the metal, it grew it in 3, but all of those are just old cases with one more dose. In 6 that grew an oxide or a nitride, it grew no metal, but nothing else either. For 7 precursors, its temperatures of decomposition were a mean 219 K from the published ones (42% of the absolute temperature; +162 K with its sign), or 120 K (23%; +40 K) if their carbon can become graphite, against 85 K for guessing their median. Many of the published ones are only upper bounds, and one is disputed. On the old cases, which are no test of the changes, it grew the metal in 19 of the 24 that did (RPBE in 4, and rev-vdW-DF2 in 2 if every adsorbate crowds every other), and wrongly in 3 of the 11 that didn't. It was off by 78 K (16%; +58 K) in 18 lowest reported temperatures of growth, against 47 K for guessing, and by 267 K (50%; +255 K) in 8 of decomposition, or 126 K (24%; +37 K) with graphite, against 86 K. Temperatures outside 50 to 650 °C count as those ends, and without graphite 9 of the 15 precursors didn't decompose below 650 °C. Most of the processes that grew the metal burn the ligands of Ru, Rh or Ir, and none confirms the model's growth from a chloride, or of a silicide or an aluminide.", "Against the tabulated enthalpies of 26 whole reactions of 12 precursors (halides, carbonyls and RuO₄), for each molecule of precursor, the mean absolute error was 1.57 eV (47% of the mean size) in rev-vdW-DF2, 1.59 (47%) in r²SCAN+rVV10, 1.94 (57%) in optB88-vdW and 1.76 (52%) in RPBE. Every one was too far uphill in every method, so the methods' spread doesn't show this error. VASP repeated three of them in all but RPBE, and was a further 0.05 to 0.36 eV uphill (2% to 13% of the error). In rev-vdW-DF2, 93 differences between them of over 0.3 eV (5.1 on average) were 15% off, and 95% had the right sign. So rev-vdW-DF2 missed our pass mark (0.5 eV and 15%). For 3 that burn two precursors' ligands, the mean absolute error was 5.53 eV (8.9% of the mean size) in rev-vdW-DF2, 4.46 (7.1%) in r²SCAN+rVV10, 5.67 (9.1%) in optB88-vdW and 4.88 (7.8%) in RPBE. So rev-vdW-DF2 missed our pass mark (the same).", "Against 15 barriers of small molecules on Ru, Rh, Ir and NiAl, derived from measurements (three are those of functionals that match molecular beams, one of them RPBE), the mean absolute error was 0.41 eV (46% of the mean size) in rev-vdW-DF2, 0.50 (55%) in r²SCAN+rVV10, 0.35 (39%) in optB88-vdW and 0.16 (18%) in RPBE. On average rev-vdW-DF2 put the 7 from the gas 0.56 eV (77%) too low, the 5 splittings on the surface 0.29 eV (31%) too low and the 3 recombinations 0.28 eV (22%) too high. In rev-vdW-DF2, 29 differences between them of over 0.2 eV (0.87 on average) were 58% off, and 86% had the right sign. So rev-vdW-DF2 missed our pass mark (0.2 eV and 25%, with differences under 50% off and 85% right in sign). RPBE met it. Trends between faces are barely tested. No measured case had a halogen, a precursor or a large ligand, or was on Mo or a silicide.", "Against 9 binding energies of H, O and small molecules on Ru, Rh and Ir, derived from measurements, the mean absolute error was 0.33 eV (29% of the mean size) in rev-vdW-DF2, 0.49 (43%) in r²SCAN+rVV10, 0.33 (29%) in optB88-vdW and 0.29 (25%) in RPBE. In rev-vdW-DF2, all of them were too strong. RPBE's error is mostly that of NH₃ and two alkanes, which it binds too weakly or not at all. In rev-vdW-DF2, 7 differences between them of over 0.2 eV (0.61 on average) were 25% off, and 100% had the right sign. So rev-vdW-DF2 missed our pass mark (0.2 eV and 25%, with differences under 50% off and 85% right in sign). Trends between faces are barely tested. No measured case had a halogen, a precursor or a large ligand, or was on Mo or a compound."], "this_network": {"fragments": 64, "steps": {"with a saddle": 100}, "layers": 16}, "how_steps_are_given": "Each functional's list is the reaction energy and the barrier (electronic, in eV), and log10 of the rate constant per second at 200, 300 and 400 °C. All are for the bare face, and count from reactants that lie apart, so crowding changes them. A rate is the constant times each reactant's coverage, and a landing's is for one site at its dose's pressure. The bonds and the prefactor are rev-vdW-DF2's, and the prefactor goes with the electronic barrier at 300 °C. The lists of fastest steps rank only scissions, chosen transfers and desorption, and not additions or most other reverse steps, which may be faster.", "cycle": {"simulation": "rev-vdW-DF2's at 300 °C", "outcome": "growth, off the film's composition, with solid C favoured; the deposit rises steeply with a longer dose of Ni(CH2CHCH2)2, to several layers", "its last cycle's balance for each Ni atom, to two figures, without traces but with side reactions, which an endless supply of gas can make huge": "Ni(CH2CHCH2)2(g) + 2 SiH3N(CH3)2(g) → NiSi2(s) + 1.9 CH3NCH2(g) + 3 C2H2(g) + 0.048 HCN(g) + 6.1 H2(g)", "route": "One closed route along that cycle's net flows, for one unit of NiSi2. Others run beside it, so its net reaction needn't be the balance.", "net": {"reaction": "Ni(CH2CHCH2)2(g) + 2 SiH3N(CH3)2(g) → NiSi2(s) + 2 CH3NCH2(g) + 3 C2H2(g) + 6 H2(g)", "electronic energy, and free energy at 200, 300 and 400 °C with each gas at 1 bar, in eV": {"rev-vdW-DF2": [7.73, 1.66, 0.61, -0.45], "r²SCAN+rVV10": [8.5, 2.42, 1.38, 0.32], "optB88-vdW": [7.85, 1.77, 0.73, -0.33], "RPBE": [7.27, 1.2, 0.15, -0.91]}, "agreement": "The functionals agree on the sign at 300 °C, where they differ by up to 1.23 eV, or 171% of its mean size.", "by_other_methods": {"about": "Enthalpy at 298 K, partly from measurement. The gases and the solid's free atoms are in each method, in Gaussians, with rev-vdW-DF2's vibrations. The atoms condense by their elements' measured enthalpies of sublimation (CRC Handbook, 2000), and a compound forms from its elements in rev-vdW-DF2. It has no spin–orbit coupling, whose lowering of a heavy atom would put deposition further downhill. No rate or simulation uses it. Against the tabulated enthalpies of 12 reductions of gaseous halides and oxides by H₂, the mean absolute error was 0.46 eV (20% of the mean size) in ωB97M-V, 0.55 (23%) in ωB97M(2) and 0.35 (15%) in CCSD(T). So ωB97M-V missed our pass mark (0.5 eV and 15%). On the 26 reactions by which the slabs' methods were checked, the mean absolute error was 0.72 eV (21% of the mean size) in ωB97M-V, 0.85 (25%) in ωB97M(2) and 0.32 (9.4%) in CCSD(T). On the 3 that burn ligands, the mean absolute error was 1.68 eV (2.7% of the mean size) in ωB97M-V, 1.68 (2.7%) in ωB97M(2) and 0.32 (2.1%) in CCSD(T) (on the 1 that gave a value). No scored case had Rh or Ir. The double hybrid ωB97M(2) can break down on Ni and Co complexes: it gives 4.0 eV for Ni(CO)4 → Ni + 4 CO, over twice CCSD(T)'s 1.9. No scored case had Co.", "enthalpy_at_25_°C_eV": {"CCSD(T)": 6.48, "ωB97M-V": 6.27, "ωB97M(2)": 7.85}}}, "doses": [{"dose": "Ni(CH2CHCH2)2", "sum": "Ni(CH2CHCH2)2(g) + 2 Si* → NiSi2(s) + 3 C2H2(g) + 2 H2(g)", "steps": [{"step": "Ni(CH2CHCH2)2(g) → Ni(CH2CHCH2)2*", "rev-vdW-DF2": [-3.2, 0.0, 3.8, 3.8, 3.8], "r²SCAN+rVV10": [-3.56, 0.0, 3.8, 3.8, 3.8], "optB88-vdW": [-3.25, 0.0, 3.8, 3.8, 3.8], "RPBE": [-1.78, 0.0, 3.8, 3.8, 3.8]}, {"step": "Ni(CH2CHCH2)2* → Ni(CH2CHCH2)* + CH2CHCH2*", "rev-vdW-DF2": [-1.67, 0.6, 6.6, 7.7, 8.4], "r²SCAN+rVV10": [-1.85, 0.63, 6.3, 7.4, 8.1], "optB88-vdW": [-1.61, 0.67, 5.8, 7.0, 7.8], "RPBE": [-1.55, 0.82, 4.3, 5.7, 6.7], "bonds_at_the_saddle": "Ni–C 2.45 Å", "log10_prefactor": 12.9}, {"step": "Ni(CH2CHCH2)* → Ni* + CH2CHCH2*", "rev-vdW-DF2": [-0.61, 0.9, 2.8, 4.4, 5.6], "r²SCAN+rVV10": [-0.73, 0.92, 2.5, 4.3, 5.5], "optB88-vdW": [-0.56, 0.96, 2.1, 3.9, 5.2], "RPBE": [-0.5, 1.05, 1.2, 3.1, 4.5], "bonds_at_the_saddle": "Ni–C 3.09 Å", "log10_prefactor": 12.3}, {"step": "CH2CHCH2* → CH2CHCH* + H*", "times": "2", "rev-vdW-DF2": [0.37, 1.31, 1.2, 3.3, 4.8], "r²SCAN+rVV10": [0.28, 1.34, 0.8, 3.0, 4.6], "optB88-vdW": [0.37, 1.38, 0.4, 2.6, 4.2], "RPBE": [0.34, 1.39, 0.3, 2.6, 4.2], "bonds_at_the_saddle": "C–H 1.76 Å", "log10_prefactor": 14.8}, {"step": "CH2CHCH* → CHCHCH* + H*", "times": "2", "rev-vdW-DF2": [-0.31, 0.84, 5.8, 7.1, 8.0], "r²SCAN+rVV10": [-0.37, 0.89, 5.2, 6.6, 7.6], "optB88-vdW": [-0.37, 0.87, 5.4, 6.8, 7.7], "RPBE": [-0.31, 0.9, 5.1, 6.5, 7.5], "bonds_at_the_saddle": "C–H 1.58 Å", "log10_prefactor": 14.4}, {"step": "CHCHCH* → C2H2* + CH*", "times": "2", "rev-vdW-DF2": [0.18, 1.6, -3.5, -0.6, 1.4], "r²SCAN+rVV10": [0.06, 1.6, -3.4, -0.6, 1.4], "optB88-vdW": [0.27, 1.67, -4.2, -1.2, 0.9], "RPBE": [0.25, 1.78, -5.3, -2.2, 0.1], "bonds_at_the_saddle": "C–C 2.24 Å", "log10_prefactor": 13.5}, {"step": "2 CH* → C2H2*", "rev-vdW-DF2": [-0.19, 1.48, -3.1, -0.3, 1.6], "r²SCAN+rVV10": [-0.15, 1.59, -4.2, -1.2, 0.9], "optB88-vdW": [-0.2, 1.5, -3.3, -0.5, 1.5], "RPBE": [-0.3, 1.45, -2.7, 0.0, 1.9], "bonds_at_the_saddle": "C–C 2.11 Å", "log10_prefactor": 12.7}, {"step": "C2H2* → C2H2(g)", "times": "3", "rev-vdW-DF2": [2.81, 2.81, -11.8, -6.8, -3.2], "r²SCAN+rVV10": [3.17, 3.17, -15.7, -9.9, -5.9], "optB88-vdW": [2.72, 2.72, -10.8, -5.9, -2.5], "RPBE": [2.24, 2.24, -5.7, -1.7, 1.1], "log10_prefactor": 18.0}, {"step": "2 H* → H2*", "times": "2", "rev-vdW-DF2": [1.15, 1.33, -0.4, 2.0, 3.7], "r²SCAN+rVV10": [1.43, 1.52, -2.3, 0.4, 2.3], "optB88-vdW": [1.15, 1.39, -1.0, 1.5, 3.2], "RPBE": [1.08, 1.35, -0.6, 1.8, 3.5], "bonds_at_the_saddle": "H–H 0.88 Å", "log10_prefactor": 13.7}, {"step": "H2* → H2(g)", "times": "2", "rev-vdW-DF2": [0.07, 0.07, 10.9, 10.9, 10.8], "r²SCAN+rVV10": [0.06, 0.06, 11.0, 11.0, 10.9], "optB88-vdW": [0.08, 0.08, 10.7, 10.7, 10.7], "RPBE": [-0.02, 0.0, 11.8, 11.6, 11.4], "log10_prefactor": 11.5}, {"step": "Ni* → Ni(s)", "reaction_energy_eV": {"rev-vdW-DF2": 0.51, "r²SCAN+rVV10": 0.51, "optB88-vdW": 0.49, "RPBE": 0.59}}, {"step": "1/2 Ni(s) + Si* → 1/2 NiSi2(s)", "times": "2", "reaction_energy_eV": {"rev-vdW-DF2": -0.02, "r²SCAN+rVV10": 0.07, "optB88-vdW": -0.04, "RPBE": 0.0}}]}, {"dose": "SiH3N(CH3)2", "sum": "2 SiH3N(CH3)2(g) → 2 CH3NCH2(g) + 4 H2(g) + 2 Si*", "steps": [{"step": "SiH3N(CH3)2(g) → SiH3N(CH3)2*", "times": "2", "rev-vdW-DF2": [-1.21, 0.0, 5.0, 4.9, 4.9], "r²SCAN+rVV10": [-1.4, 0.0, 5.0, 4.9, 4.9], "optB88-vdW": [-1.24, 0.0, 5.0, 4.9, 4.9], "RPBE": [-0.09, 0.0, -0.3, -0.1, 0.0]}, {"step": "SiH3N(CH3)2* → N(CH3)2* + SiH3*", "times": "2", "rev-vdW-DF2": [-0.63, 0.0, 13.0, 13.1, 13.1], "r²SCAN+rVV10": [-0.68, 0.0, 13.0, 13.1, 13.1], "optB88-vdW": [-0.67, 0.0, 13.0, 13.1, 13.1], "RPBE": [-0.93, 0.0, 13.0, 13.1, 13.1], "bonds_at_the_saddle": "N–Si 2.69 Å", "log10_prefactor": 13.1}, {"step": "N(CH3)2* → CH3NCH2* + H*", "times": "2", "rev-vdW-DF2": [-0.59, 0.92, 3.7, 5.2, 6.2], "r²SCAN+rVV10": [-0.76, 0.93, 3.5, 5.0, 6.1], "optB88-vdW": [-0.54, 0.95, 3.4, 4.9, 6.0], "RPBE": [-0.34, 1.03, 2.4, 4.1, 5.4], "bonds_at_the_saddle": "C–H 1.77 Å", "log10_prefactor": 13.2}, {"step": "CH3NCH2* → CH3NCH2(g)", "times": "2", "rev-vdW-DF2": [2.44, 2.44, -6.7, -2.4, 0.6], "r²SCAN+rVV10": [2.75, 2.75, -10.1, -5.2, -1.7], "optB88-vdW": [2.41, 2.41, -6.5, -2.2, 0.8], "RPBE": [1.48, 1.48, 3.5, 6.0, 7.8], "log10_prefactor": 19.0}, {"step": "SiH3* → SiH2* + H*", "times": "2", "rev-vdW-DF2": [-0.44, 0.41, 8.4, 9.1, 9.5], "r²SCAN+rVV10": [-0.56, 0.31, 9.4, 9.9, 10.3], "optB88-vdW": [-0.39, 0.54, 7.0, 7.9, 8.6], "RPBE": [-0.4, 0.5, 7.4, 8.2, 8.8], "bonds_at_the_saddle": "Si–H 2.18 Å", "log10_prefactor": 12.6}, {"step": "SiH2* → SiH* + H*", "times": "2", "rev-vdW-DF2": [-0.92, 0.3, 9.6, 10.0, 10.4], "r²SCAN+rVV10": [-1.16, 0.25, 10.1, 10.5, 10.8], "optB88-vdW": [-0.81, 0.41, 8.3, 9.0, 9.5], "RPBE": [-0.87, 0.34, 9.1, 9.6, 10.0], "bonds_at_the_saddle": "Si–H 1.81 Å", "log10_prefactor": 12.7}, {"step": "SiH* → Si* + H*", "times": "2", "rev-vdW-DF2": [-0.28, 0.56, 7.5, 8.5, 9.2], "r²SCAN+rVV10": [-0.32, 0.56, 7.5, 8.5, 9.2], "optB88-vdW": [-0.27, 0.62, 6.9, 8.0, 8.8], "RPBE": [-0.26, 0.6, 7.1, 8.2, 8.9], "bonds_at_the_saddle": "Si–H 2.02 Å", "log10_prefactor": 13.5}, {"step": "2 H* → H2*", "times": "4", "values": "as above"}, {"step": "H2* → H2(g)", "times": "4", "values": "as above"}]}]}, "competing_reactions": {"fastest_steps_of_each_reactant_and_ligand": {"Ni(CH2CHCH2)2*": [{"step": "Ni(CH2CHCH2)2* → Ni(CH2CHCH2)* + CH2CHCH2*", "values": "as above"}, {"step": "Ni(CH2CHCH2)2* → Ni(CH2CHCH2)(CH2CHCH)* + H*", "rev-vdW-DF2": [-0.7, 1.21, 1.9, 3.8, 5.2], "r²SCAN+rVV10": [-0.88, 1.24, 1.6, 3.6, 5.0], "optB88-vdW": [-0.68, 1.21, 1.9, 3.8, 5.2], "RPBE": [-0.64, 1.26, 1.4, 3.4, 4.9], "bonds_at_the_saddle": "C–H 1.66 Å", "log10_prefactor": 14.5}, {"step": "Ni(CH2CHCH2)2* + H* → Ni(CH2CHCH2)* + CH3CHCH2*", "rev-vdW-DF2": [-1.08, 1.5, -2.4, 0.4, 2.3], "r²SCAN+rVV10": [-1.1, 1.76, -5.1, -1.9, 0.4], "optB88-vdW": [-1.05, 1.55, -2.9, 0.0, 2.0], "RPBE": [-1.13, 1.68, -4.3, -1.2, 0.9], "bonds_at_the_saddle": "Ni–C 2.15 Å, C–H 1.85 Å", "log10_prefactor": 13.6}, {"step": "Ni(CH2CHCH2)2* → Ni(CH2CHCH2)2(g)", "rev-vdW-DF2": [3.2, 3.2, -15.1, -9.3, -5.3], "r²SCAN+rVV10": [3.56, 3.56, -18.9, -12.4, -7.9], "optB88-vdW": [3.25, 3.25, -15.6, -9.7, -5.6], "RPBE": [1.78, 1.78, 0.0, 3.2, 5.3], "log10_prefactor": 18.9}], "SiH3N(CH3)2*": [{"step": "SiH3N(CH3)2* → N(CH3)2* + SiH3*", "values": "as above"}, {"step": "SiH3N(CH3)2* → SiH2N(CH3)2* + H*", "rev-vdW-DF2": [-1.13, 0.08, 11.5, 11.6, 11.7], "r²SCAN+rVV10": [-1.3, 0.06, 11.7, 11.7, 11.8], "optB88-vdW": [-1.07, 0.13, 11.0, 11.2, 11.3], "RPBE": [-1.14, 0.12, 11.1, 11.3, 11.4], "bonds_at_the_saddle": "Si–H 1.51 Å", "log10_prefactor": 12.3}, {"step": "SiH3N(CH3)2* → SiH3N(CH3)2(g)", "rev-vdW-DF2": [1.21, 1.21, 6.2, 8.2, 9.6], "r²SCAN+rVV10": [1.4, 1.4, 4.3, 6.6, 8.3], "optB88-vdW": [1.24, 1.24, 6.0, 8.0, 9.5], "RPBE": [0.09, 0.09, 13.0, 13.1, 13.1], "log10_prefactor": 18.9}], "CH2CHCH2*": [{"step": "CH2CHCH2* → CH2CHCH* + H*", "values": "as above"}]}, "the_precursor_alone": {"about": "One dose and purge of the precursor on the clean face at 400 °C, in rev-vdW-DF2's simulation.", "gases_given_off_less_taken_up_per_nm2": {"C2H2(g)": 67, "H2(g)": 50, "Ni(CH2CHCH2)2(g)": -24, "CH3CHCH2(g)": 0.72, "CH3(g)": 0.027}, "left_on_each_nm2": {"Ni*": 7.8, "C2*": 3.5, "C*": 0.24}, "one_of_its_routes": "Ni(CH2CHCH2)2(g) → Ni* + 3 C2H2(g) + 2 H2(g)", "steps": [{"step": "Ni(CH2CHCH2)2(g) → Ni(CH2CHCH2)2*", "values": "as above"}, {"step": "Ni(CH2CHCH2)2* → Ni(CH2CHCH2)* + CH2CHCH2*", "values": "as above"}, {"step": "Ni(CH2CHCH2)* → Ni(CH2CHCH)* + H*", "rev-vdW-DF2": [-0.17, 1.23, 1.3, 3.3, 4.8], "r²SCAN+rVV10": [-0.31, 1.22, 1.5, 3.5, 4.9], "optB88-vdW": [-0.14, 1.3, 0.5, 2.7, 4.3], "RPBE": [-0.03, 1.38, -0.3, 2.1, 3.7], "bonds_at_the_saddle": "C–H 1.75 Å", "log10_prefactor": 14.2}, {"step": "Ni(CH2CHCH)* → Ni* + CH2CHCH*", "rev-vdW-DF2": [-0.07, 0.68, 5.5, 6.7, 7.6], "r²SCAN+rVV10": [-0.13, 0.59, 6.4, 7.5, 8.3], "optB88-vdW": [-0.06, 0.73, 5.0, 6.3, 7.3], "RPBE": [-0.12, 0.74, 4.9, 6.2, 7.2], "bonds_at_the_saddle": "Ni–C 2.69 Å", "log10_prefactor": 12.8}, {"step": "CH2CHCH2* → CH2CHCH* + H*", "values": "as above"}, {"step": "CH2CHCH* → CHCHCH* + H*", "times": "2", "values": "as above"}, {"step": "CHCHCH* → C2H2* + CH*", "times": "2", "values": "as above"}, {"step": "2 CH* → C2H2*", "values": "as above"}, {"step": "C2H2* → C2H2(g)", "times": "3", "values": "as above"}, {"step": "2 H* → H2*", "times": "2", "values": "as above"}, {"step": "H2* → H2(g)", "times": "2", "values": "as above"}]}, "by_thermodynamics": {"about": "Each reactant's most favourable overall reaction by itself or with the film, whatever its rate, among the calculated solids and this network's gases, by rev-vdW-DF2's free energy at 300 °C.", "Ni(CH2CHCH2)2": {"reaction": "13 NiSi(s) + Ni(CH2CHCH2)2(g) → 7 Ni2Si(s) + 6 SiC(s) + 5 H2(g)", "electronic energy, and free energy at 200, 300 and 400 °C with each gas at 1 bar, in eV": {"rev-vdW-DF2": [-2.92, -5.7, -6.09, -6.47], "r²SCAN+rVV10": [-3.6, -6.38, -6.77, -7.15], "optB88-vdW": [-3.31, -6.09, -6.49, -6.87], "RPBE": [-0.91, -3.69, -4.08, -4.46]}, "agreement": "The functionals agree on the sign at 300 °C, where they differ by up to 2.69 eV, or 46% of its mean size."}, "SiH3N(CH3)2": {"reaction": "7/2 NiSi(s) + SiH3N(CH3)2(g) → 7/4 Ni2Si(s) + 1/4 Si3N4(s) + 2 SiC(s) + 9/2 H2(g)", "electronic energy, and free energy at 200, 300 and 400 °C with each gas at 1 bar, in eV": {"rev-vdW-DF2": [-1.51, -3.78, -4.11, -4.44], "r²SCAN+rVV10": [-1.75, -4.02, -4.35, -4.69], "optB88-vdW": [-1.69, -3.96, -4.29, -4.62], "RPBE": [-0.45, -2.72, -3.05, -3.38]}, "agreement": "The functionals agree on the sign at 300 °C, where they differ by up to 1.30 eV, or 33% of its mean size."}}, "decomposition_in_the_gas": {"method": "Single points in Gaussian bases in our DFT code, on PBE0-D3(BJ) structures, for the single steps that a search with the learned potential OrbMol-v2 found likeliest. Saddles have transition-state theory's rates, and bonds that break without one a ceiling, from rejoining at every collision. The rates are for 10 Pa of the vapour in 100 Pa of N2, and are forward ones alone, so less is lost where the products rejoin. Surfaces, chains and routes of several steps aren't counted, and can be far faster. Against 5 measured rates of silanes' and aluminium alkyls' eliminations at high pressure, the rates were off by a mean factor of 18.1 in ωB97M-V, 19.8 in PBE0-D3(BJ) and 86.0 in r²SCAN-D4. As free-energy barriers, in ωB97M-V, 8 differences between them of over 0.2 eV (0.68 on average) were 29% off, and 100% had the right sign. So ωB97M-V missed our pass mark (tenfold, with differences under 50% off and 85% right in sign). No transition metal's rate was checked, nor the slowing at low pressure. These rates aren't in the simulation.", "Ni(CH2CHCH2)2": {"fastest_at_400_°C": "Ni(CH2CHCH2)2 → Ni + CH2CHCH2CH2CHCH2", "doubts": ["Some of these results are doubtful; see the notes after them."], "log10 of a ceiling on the calculated channels' forward rate per second at 200, 300 and 400 °C": {"ωB97M-V": [-9.1, -4.5, -1.2], "PBE0-D3(BJ)": [-11.0, -6.0, -2.5], "r²SCAN-D4": [-18.6, -11.8, -7.0], "ωB97M(2)": [-25.7, -17.7, -12.1], "CCSD(T)": [-18.4, -12.1, -7.7]}, "notes_on_the_results": {"doubts": ["The fastest channel, Ni(CH2CHCH2)2 → Ni + CH2CHCH2CH2CHCH2, needs a change of spin, so its real rate may be lower by many powers of ten.", "ωB97M-V's energy of Ni(CH2CHCH2)2 → Ni + CH2CHCH2CH2CHCH2 is 84 kJ/mol below CCSD(T)'s 334 (both electronic), so the main value is unsure.", "The energy of Ni(CH2CHCH2)2 → Ni + CH2CHCH2CH2CHCH2 by ωB97M(2) lies 66 kJ/mol outside the other functionals' 250 to 357 (all electronic). Either side may be wrong."]}}, "SiH3N(CH3)2": {"fastest_at_400_°C": "SiH3N(CH3)2 → SiHN(CH3)2 + H2", "log10 of the calculated channels' forward rate per second at 200, 300 and 400 °C": {"ωB97M-V": [-14.8, -9.8, -6.3], "PBE0-D3(BJ)": [-13.4, -8.7, -5.3], "r²SCAN-D4": [-12.9, -8.3, -4.9], "ωB97M(2)": [-15.8, -10.6, -7.0], "CCSD(T)": [-15.0, -10.0, -6.5]}}}}, "simulated_growth": {"about": "Simulated every 25 °C. Growth is the metal's atoms a nm² in the last cycle, and counts from 0.15. It's unlimited, as in chemical vapour deposition, if it's over 30 or if a dose of the precursor by itself still deposits over a quarter as much after 200 to 1,900 s of it, on the shared steps, which lack any traps or routes that this cycle's add. That deposit may then still be changing, by tenfold or more. What one reactant deposits otherwise is named at about that share, and etching is a net loss of the metal. Such rates assume an endless supply of gas. Self-limited growth needn't be saturated, since the cycle may clear the residues that stop a reactant by itself. A window is where growth is self-limited, the metal's share of the deposit is within 9 at.% of the film's, the precursor doesn't go on depositing with its residues, and no foreign solid is named. One is named only if it's favoured at the end of every dose (in unlimited growth, of the precursor's), among the elements and the incomplete set of compounds, nearly all binary, that were calculated. The face also has to hold over one atom a nm² of each of its foreign elements, even if only in whole ligands, so a solid may be favoured within a window too. Of several, the one that gains most for each of its atoms is named, though another may be more stable. Where the cycles swing, and no solid passes that test in all of them, one that passes it in over half of them is named. Wherever growth passed those tests as self-limited, up to five cycles were also run with the precursor's dose 100 times as long, and likewise with that of any co-reactant with Al or Zn. The precursor's part of a deposit is its metal, and that co-reactant's is all the rest. Unless that part was then under 4.5 atoms a nm², or under 7.5 times the usual growth, whole runs followed with the dose 10 and 100 times as long, and one that swings gives its mean. A rise from one length to the next is steep if each usual dose's length adds over 0.15 atoms a nm², and over a quarter of the usual growth. Growth doesn't count as self-limited where that part passes 45 atoms a nm² (80 for the precursor on a metal, with a co-reactant of Si or B, or with one of Al or Zn where the precursor alone deposits under 0.15) with or after a steep rise, even if it then levels off. Where the hundredfold dose gave under 45, but over 13.5 and over 22.5 times the usual growth, a dose 1,000 times as long was run too, which counts only if its own rise is steep. All those runs start from the clean face, which a longer dose can poison sooner, so a rise can be missed. The amounts are given up to 400 °C, and not for the further runs. All four functionals put every checked deposition from a halide, a carbonyl or RuO4 too far uphill, by about half of its enthalpy's mean size, so a lack of growth, or etching, may be false even where they agree.", "doubt": "Any metal from the precursor by itself grows at this compound face's rates, though it would soon cover the face, so such growth may be false. The precursor's carbon has no sink in the model's main runs, so any that stays shuts the face, and limits the growth by assumption. A lack of deposition by the precursor alone, or a window's upper end, is therefore no sign that it's stable. In the other limit, if its carbon can also become graphite with no barrier, which may be too easy, the precursor alone first goes on depositing at 325 °C in rev-vdW-DF2. Only bare C atoms and chains become graphite, so any other fragments can jam the face, and delay that by over 100 K. Growth counts as self-limited at 350 to 375 °C in rev-vdW-DF2; 350 °C in r²SCAN+rVV10, but may not be saturated, since at up to 100 K less the deposit rises steeply with a longer dose. In rev-vdW-DF2 at 375 to 400 °C a dose converts or removes nearly all of the main solid in the one layer within reach, so with a deeper reach it might go on.", "rev-vdW-DF2": {"outcomes": {"50 °C": "no growth of NiSi", "75 to 200 °C": "no growth of NiSi, with solid C favoured", "225 °C": "self-limited growth, with solid C favoured", "250 to 275 °C": "self-limited growth, off the film's composition, with solid C favoured", "300 °C": "growth, off the film's composition, with solid C favoured; the deposit rises steeply with a longer dose of Ni(CH2CHCH2)2, to several layers", "325 °C": "growth, off the film's composition, with solid SiC favoured; the deposit rises steeply with a longer dose of Ni(CH2CHCH2)2, to several layers; the precursor by itself deposits more if its residues can form Ni3C (which is unstable to its elements at 300 °C, and so stands for an impure film)", "350 °C": "self-limited growth, off the film's composition, with solid SiC favoured; the precursor by itself deposits more if its residues can form Ni3C (which is unstable to its elements at 300 °C, and so stands for an impure film)", "375 °C": "self-limited growth, off the film's composition, with solid C favoured; a dose converts or removes nearly all of the main solid within reach, so the amounts may depend on that assumed depth; the precursor by itself deposits more if its residues can form Ni3C (which is unstable to its elements at 300 °C, and so stands for an impure film)", "400 to 525 °C": "unlimited growth, off the film's composition, with solid C favoured; a dose converts or removes nearly all of the main solid within reach, so the amounts may depend on that assumed depth; the precursor by itself deposits more if its residues can form Ni3C (which is unstable to its elements at 300 °C, and so stands for an impure film)", "550 to 650 °C": "unlimited growth, off the film's composition, with solid C favoured; the precursor by itself deposits more if its residues can form Ni3C (which is unstable to its elements at 300 °C, and so stands for an impure film)"}, "°C": [100, 150, 200, 250, 300, 350, 400], "Ni in a cycle": [0, 0, 0.042, 0.39, 2.6, 13, 48], "Si in a cycle": [0.026, 0, 0.042, 0.77, 5.3, 26, 96], "Ni from the precursor alone, with no sink for its carbon": [0, 0, 0, 0.03, 0.052, 0.97, 3.9], "the same if its residues can form solids": [0, 0, 0, 0.029, 0.52, 7.7, 51], "Ni from the precursor alone, if its residues can form solids, and its carbon graphite, with no barrier": [0, 0, 0, 0.029, 0.058, 1.5, 4.6], "atoms a nm² in a cycle with longer doses of Ni(CH2CHCH2)2": {"250 °C": {"times as long": [1, 10, 100], "Ni": [0.39, 1.6, 13], "Si": [0.77, 3.3, 26]}, "275 °C": {"times as long": [1, 10, 100, 1000], "Ni": [0.94, 5.3, 27, 69], "Si": [1.9, 11, 54, 140]}, "300 °C": {"times as long": [1, 10, 100], "Ni": [2.6, 16, 56], "Si": [5.3, 33, 110]}, "325 °C": {"times as long": [1, 10, 100], "Ni": [6.3, 41, 75], "Si": [13, 82, 150]}}, "C left in broken ligands by its first dose": [11, 17, 19, 19, 16, 7.7, 7.3], "at_200_°C_where_the_cycles_give_no_growth": {"left_on_each_nm2": {"SiCH2CHCH2*": 3.6, "CHCHCH*": 2.7, "CH2*": 0.46, "H*": 0.45}, "most_limiting_step": "CHCHCH* → C2H2* + CH*, in the dose and purge of SiH3N(CH3)2. Its barrier on the bare face is 1.60 eV. Made ten times faster both ways, it raises the growth a few cycles later from 0.042 to 0.11, the most of 16 tried that pile up no residue. Over the last 20 of 200 more cycles the mean growth is 0.12 with that haste, and 0.042 without."}}, "r²SCAN+rVV10": {"outcomes": {"50 °C": "no growth of NiSi", "75 to 225 °C": "no growth of NiSi, with solid C favoured", "250 to 300 °C": "self-limited growth, off the film's composition, with solid C favoured", "325 °C": "growth, off the film's composition, with solid C favoured; the deposit rises steeply with a longer dose of Ni(CH2CHCH2)2, to several layers", "350 °C": "self-limited growth, off the film's composition, with solid SiC favoured; a dose converts or removes nearly all of the main solid within reach, so the amounts may depend on that assumed depth", "375 to 400 °C": "unlimited growth, off the film's composition, with solid C favoured; a dose converts or removes nearly all of the main solid within reach, so the amounts may depend on that assumed depth", "425 to 525 °C": "unlimited growth, off the film's composition, with solid C favoured; a dose converts or removes nearly all of the main solid within reach, so the amounts may depend on that assumed depth; the precursor by itself deposits more if its residues can form Ni3C (which is unstable to its elements at 300 °C, and so stands for an impure film)", "550 to 650 °C": "unlimited growth, off the film's composition, with solid C favoured; the precursor by itself deposits more if its residues can form Ni3C (which is unstable to its elements at 300 °C, and so stands for an impure film)"}, "°C": [100, 150, 200, 250, 300, 350, 400], "Ni in a cycle": [0, 0, 0.032, 0.35, 2.1, 16, 47], "Si in a cycle": [0.006, 0, 0.019, 0.7, 4.2, 33, 94], "Ni from the precursor alone, with no sink for its carbon": [0, 0, 0.0072, 0.023, 0.046, 0.8, 2.5], "the same if its residues can form solids": [0, 0, 0.0072, 0.023, 0.03, 0.88, 8.7], "Ni from the precursor alone, if its residues can form solids, and its carbon graphite, with no barrier": [0, 0, 0.0072, 0.023, 0.029, 0.9, 3.6], "atoms a nm² in a cycle with longer doses of Ni(CH2CHCH2)2": {"250 °C": {"times as long": [1, 10, 100], "Ni": [0.35, 1.5, 8.4], "Si": [0.7, 3.0, 5.7]}, "275 °C": {"times as long": [1, 10, 100], "Ni": [0.84, 5.2, 17], "Si": [1.7, 10, 19]}, "300 °C": {"times as long": [1, 10, 100], "Ni": [2.1, 15, 32], "Si": [4.2, 30, 63]}, "325 °C": {"times as long": [1, 10, 100], "Ni": [6.3, 37, 62], "Si": [12, 74, 120]}}, "still_changing_in_the_last_cycle": "150 °C", "earlier_cycles_that_did_grow_where_the_last_doesn't,_if_ten_or_more": {"225 °C": 16}, "C left in broken ligands by its first dose": [11, 16, 18, 19, 17, 8.3, 8.1], "at_225_°C_where_the_cycles_give_no_growth": {"left_on_each_nm2": {"CH2*": 4.4, "SiCH2CHCH2*": 3.6, "H*": 2.6, "CHCHCH*": 1.2}, "most_limiting_step": "None was confirmed. Making 2 H* → H2* ten times faster both ways raises the growth a few cycles later from 0.14 to 0.23, the most of 19 tried that pile up no residue, but that gain fades. Over the last 20 of 200 more cycles the mean growth is 0.19 with that haste, and 0.14 without. No other step was followed so long."}}, "optB88-vdW": {"outcomes": {"50 °C": "no growth of NiSi", "75 to 225 °C": "no growth of NiSi, with solid C favoured", "250 to 275 °C": "self-limited growth, off the film's composition, with solid C favoured", "300 °C": "growth, off the film's composition, with solid C favoured; the deposit rises steeply with a longer dose of Ni(CH2CHCH2)2, to several layers", "325 °C": "growth, off the film's composition, with solid C favoured; the deposit rises steeply with a longer dose of Ni(CH2CHCH2)2, to several layers; the precursor by itself deposits more if its residues can form Ni3C (which is unstable to its elements at 300 °C, and so stands for an impure film)", "350 °C": "growth, off the film's composition, with solid SiC favoured; the deposit rises steeply with a longer dose of Ni(CH2CHCH2)2, to several layers; the precursor by itself deposits more if its residues can form Ni3C (which is unstable to its elements at 300 °C, and so stands for an impure film)", "375 °C": "growth, off the film's composition, with solid C favoured; a dose converts or removes nearly all of the main solid within reach, so the amounts may depend on that assumed depth; the deposit rises steeply with a longer dose of Ni(CH2CHCH2)2, to several layers; the precursor by itself deposits more if its residues can form Ni3C (which is unstable to its elements at 300 °C, and so stands for an impure film)", "400 to 500 °C": "unlimited growth, off the film's composition, with solid C favoured; a dose converts or removes nearly all of the main solid within reach, so the amounts may depend on that assumed depth; the precursor by itself deposits more if its residues can form Ni3C (which is unstable to its elements at 300 °C, and so stands for an impure film)", "525 to 650 °C": "unlimited growth, off the film's composition, with solid C favoured; the precursor by itself deposits more if its residues can form Ni3C (which is unstable to its elements at 300 °C, and so stands for an impure film)"}, "°C": [100, 150, 200, 250, 300, 350, 400], "Ni in a cycle": [0.007, 0, 0.025, 0.32, 1.8, 9.1, 37], "Si in a cycle": [0.031, 0, 0.026, 0.64, 3.6, 18, 75], "Ni from the precursor alone, with no sink for its carbon": [0, 0, 0, 0.022, 0.091, 1.1, 4.9], "the same if its residues can form solids": [0, 0, 0, 0.019, 0.1, 5.2, 32], "Ni from the precursor alone, if its residues can form solids, and its carbon graphite, with no barrier": [0, 0, 0, 0.022, 0.092, 1.2, 6.2], "atoms a nm² in a cycle with longer doses of Ni(CH2CHCH2)2": {"250 °C": {"times as long": [1, 10, 100], "Ni": [0.32, 1.2, 7.6], "Si": [0.64, 1.4, 11]}, "275 °C": {"times as long": [1, 10, 100, 1000], "Ni": [0.69, 3.5, 24, 69], "Si": [1.4, 7.0, 48, 140]}, "300 °C": {"times as long": [1, 10, 100], "Ni": [1.8, 11, 58], "Si": [3.6, 21, 120]}, "325 °C": {"times as long": [1, 10, 100], "Ni": [4.5, 29, 74], "Si": [9.0, 58, 150]}, "350 °C": {"times as long": [1, 10, 100], "Ni": [9.1, 58, 100], "Si": [18, 120, 210]}, "375 °C": {"times as long": [1, 10, 100], "Ni": [19, 73, 190], "Si": [37, 150, 380]}}, "still_changing_in_the_last_cycle": "100 °C", "C left in broken ligands by its first dose": [11, 14, 19, 19, 16, 7.7, 7.0], "at_225_°C_where_the_cycles_give_no_growth": {"left_on_each_nm2": {"SiCH2CHCH2*": 3.6, "CHCHCH*": 2.6, "H*": 0.64, "CH2*": 0.33}, "most_limiting_step": "CHCHCH* → C2H2* + CH*, in the dose and purge of SiH3N(CH3)2. Its barrier on the bare face is 1.67 eV. Made ten times faster both ways, it raises the growth a few cycles later from 0.12 to 0.27, the most of 15 tried that pile up no residue. Over the last 20 of 200 more cycles the mean growth is 0.27 with that haste, and 0.12 without."}}, "RPBE": {"outcomes": {"50 °C": "no growth of NiSi", "75 to 325 °C": "no growth of NiSi, with solid C favoured", "350 °C": "self-limited growth, with solid C favoured", "375 °C": "unlimited growth, with solid C favoured", "400 °C": "unlimited growth, with solid C favoured; the precursor by itself deposits more if its residues can form Ni3C (which is unstable to its elements at 300 °C, and so stands for an impure film)", "425 to 475 °C": "unlimited growth, with solid C favoured", "500 °C": "unlimited growth, with solid C favoured; the precursor by itself deposits more if its residues can form Ni3C (which is unstable to its elements at 300 °C, and so stands for an impure film)", "525 to 650 °C": "unlimited growth, off the film's composition, with solid C favoured; the precursor by itself deposits more if its residues can form Ni3C (which is unstable to its elements at 300 °C, and so stands for an impure film)"}, "°C": [100, 150, 200, 250, 300, 350, 400], "Ni in a cycle": [0, 0, 0, 0.0083, 0.017, 0.64, 1.7], "Si in a cycle": [0, 0, 0.0075, 0.012, 0.018, 0.65, 1.9], "Ni from the precursor alone, with no sink for its carbon": [0, 0, 0, 0, 0, 0.099, 1.4], "the same if its residues can form solids": [0, 0, 0, 0, 0, 0.11, 1.9], "Ni from the precursor alone, if its residues can form solids, and its carbon graphite, with no barrier": [0, 0, 0, 0, 0, 0.25, 3.7], "still_changing_in_the_last_cycle": "75 °C", "earlier_cycles_that_did_grow_where_the_last_doesn't,_if_ten_or_more": {"325 °C": 18}, "C left in broken ligands by its first dose": [2.5, 5.3, 9.2, 8.4, 8.1, 7.1, 1.7], "at_325_°C_where_the_cycles_give_no_growth": {"left_on_each_nm2": {"Si*": 2.6, "CHCHCH*": 2.2, "C*": 0.17, "C2*": 0.15}, "most_limiting_step": "CHCHCH* → C2H2* + CH*, in the dose and purge of SiH3N(CH3)2. Its barrier on the bare face is 1.78 eV. Made ten times faster both ways, it raises the growth a few cycles later from 0.15 to 1.1, the most of 17 tried that pile up no residue. Over the last 20 of 200 more cycles the mean growth is 1.1 with that haste, and 0.15 without."}}, "rev-vdW-DF2, if every adsorbate crowds every other": {"50 to 100 °C": "no growth of NiSi", "125 °C": "no growth of NiSi, with solid SiC favoured", "150 to 325 °C": "no growth of NiSi, with solid C favoured", "350 °C": "self-limited growth, off the film's composition, with solid C favoured", "375 °C": "self-limited growth, off the film's composition", "400 to 600 °C": "no growth of NiSi", "625 to 650 °C": "unlimited growth, off the film's composition, with solid C favoured"}}, "one_simulated_cycle": {"about": "Cycle 29 of rev-vdW-DF2's simulation at 300 °C, on each nm². Only the largest amounts are given.", "doses": [{"dose": "Ni(CH2CHCH2)2", "gases_given_off_less_taken_up": {"C2H2(g)": 5.1, "H2(g)": 3.4, "Ni(CH2CHCH2)2(g)": -2.6, "HCN(g)": 0.031}, "left_after_its_purge": {"SiCH2CHCH2*": 2.9, "CHCHCH*": 2.5, "Si*": 1.8, "C*": 0.18, "CH2NC*": 0.14, "H*": 0.11}, "change_in_solids": {"NiSi2(s)": 2.3, "NiSi(s)": 0.37}}, {"dose": "SiH3N(CH3)2", "gases_given_off_less_taken_up": {"H2(g)": 13, "SiH3N(CH3)2(g)": -5.3, "CH3NCH2(g)": 5.1, "C2H2(g)": 2.9, "HCN(g)": 0.095}, "left_after_its_purge": {"Si*": 8.5, "CHCHCH*": 2.4, "SiCH2CHCH2*": 1.0, "C*": 0.18, "CH2NC*": 0.17, "H*": 0.095}, "change_in_solids": {"NiSi2(s)": 0.37, "NiSi(s)": -0.36}}]}, "simulated_window_up_to_400_°C": {"rev-vdW-DF2": "none", "r²SCAN+rVV10": "none", "optB88-vdW": "none", "RPBE": "none", "agreement": "No functional has one.", "rev-vdW-DF2, if every adsorbate crowds every other": "none", "self-limited growth, without the window's other conditions": {"rev-vdW-DF2": "225 to 275 and 350 to 375 °C", "r²SCAN+rVV10": "250 to 300 and 350 °C", "optB88-vdW": "250 to 275 °C", "RPBE": "350 °C"}}}